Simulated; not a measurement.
{"series": "the reactions of one O vacancy (at O224, a vacancy of O) in a stack of amorphous HfO₂ on amorphous In₂O₃, by the reagent", "what_changes": "the reagent", "about": "These values are gathered from the members' own records, and the series may have further members that aren't given here. A pair of members is compared in the methods that have both. The methods disagree on it if two put it in opposite orders, each by more than any stated margin, and it's otherwise too close to tell if one is within that margin. Signs are counted likewise. A percentage is null where the mean size is within the margin. Agreement between methods doesn't show that they're right.", "quantities": [{"quantity": "the barrier from the start, in eV", "methods_and_checks": ["Plane-wave PAW DFT, with waves that fade out about a cutoff of 510 eV and end at 561, the one k-point (¼, ¼, ¼) and 0.01 eV of Gaussian smearing. A learned potential proposed each route, and r²SCAN and HSE06 each relaxed its ends and its elastic band, unless a member's note says otherwise. The other hybrids are single points on HSE06's path, and the other functionals on r²SCAN's. Each member has its own lowest route, so the partner atoms can differ, as well as what the series changes. A route has a start and an end. Each is this route's own local minimum, with the reactants or the products side by side, and their lowest form can lie well under it. Against 10 measured activation energies of H₂'s reaction with dangling bonds and of the H's loss, with zero-point terms, HSE06 was 0.35 eV off on average (16% of their size). That missed our marks, but beat predicting no change between like cases. The others' mean misses were: HISS 0.36 eV (17%), r²SCAN 0.39 eV (18%). At the Si and Ge of a channel, its barriers counted from H₂ in the gas were on average 0.33 eV too low (21%), and its energies to free an H atom 0.48 eV too high (18%). Some of the measured barriers count from H₂ dissolved in the oxide, which could move that first error by 0.1 eV (6%) either way. Those are all in Si, SiGe, SiC or SiO₂, and no other material's, passivant's or step's energy was checked."], "members": [{"member": "H that leaves", "note": "The step is H in the O vacancy → the vacancy + H on a nearby anion, in a cell of charge +1. In r²SCAN another route's end, with the products placed otherwise, lies 0.51 eV under this one's, so the barrier from there is that much higher.", "HSE06": 1.54, "HISS": 1.74, "r²SCAN": 1.54}, {"member": "a proton that strips its H", "note": "The step is H in the O vacancy + H on a nearby anion → the vacancy + H₂, in a cell of charge +2. In HSE06 and r²SCAN the end's H₂ is stretched, so it is bound to the site and not free. In HSE06 and r²SCAN the end lies under 0.03 eV below the top, and so is hardly a minimum.", "HSE06": 1.03, "HISS": 1.14, "r²SCAN": 0.88}], "agreement": {"margin": 0.05, "all methods": {"on_each_member's_sign": {"agree": 2, "disagree": 0}, "on_each_pair's_order": {"agree": 1, "disagree": 0}}, "HISS against HSE06": {"on_each_member's_sign": {"agree": 2, "disagree": 0}, "on_each_pair's_order": {"agree": 1, "disagree": 0}, "mean_difference": 0.155, "mean_absolute_difference_as_percent_of_the_mean_size": 12.1, "mean_absolute_difference_in_changes_between_members_as_percent_of_their_mean_size": 17.6}, "r²SCAN against HSE06": {"on_each_member's_sign": {"agree": 2, "disagree": 0}, "on_each_pair's_order": {"agree": 1, "disagree": 0}, "mean_difference": -0.075, "mean_absolute_difference_as_percent_of_the_mean_size": 5.8, "mean_absolute_difference_in_changes_between_members_as_percent_of_their_mean_size": 29.4}}}, {"quantity": "the reverse barrier, in eV", "methods_and_checks": [{"for": ["H that leaves", "a proton that strips its H"], "about": "Plane-wave PAW DFT, with waves that fade out about a cutoff of 510 eV and end at 561, the one k-point (¼, ¼, ¼) and 0.01 eV of Gaussian smearing. A learned potential proposed each route, and r²SCAN and HSE06 each relaxed its ends and its elastic band, unless a member's note says otherwise. The other hybrids are single points on HSE06's path, and the other functionals on r²SCAN's. Each member has its own lowest route, so the partner atoms can differ, as well as what the series changes. A route has a start and an end. Each is this route's own local minimum, with the reactants or the products side by side, and their lowest form can lie well under it. Against 10 measured activation energies of H₂'s reaction with dangling bonds and of the H's loss, with zero-point terms, HSE06 was 0.35 eV off on average (16% of their size). That missed our marks, but beat predicting no change between like cases. The others' mean misses were: HISS 0.36 eV (17%), r²SCAN 0.39 eV (18%). At the Si and Ge of a channel, its barriers counted from H₂ in the gas were on average 0.33 eV too low (21%), and its energies to free an H atom 0.48 eV too high (18%). Some of the measured barriers count from H₂ dissolved in the oxide, which could move that first error by 0.1 eV (6%) either way. Those are all in Si, SiGe, SiC or SiO₂, and no other material's, passivant's or step's energy was checked."}, {"for": ["H₂"], "about": "Plane-wave PAW DFT, with waves that fade out about a cutoff of 510 eV and end at 561, the one k-point (¼, ¼, ¼) and 0.01 eV of Gaussian smearing. A learned potential proposed each route, and r²SCAN and HSE06 each relaxed its ends and its elastic band, unless a member's note says otherwise. The other hybrids are single points on HSE06's path, and the other functionals on r²SCAN's. Each member has its own lowest route, so the partner atoms can differ, as well as what the series changes. A route has a start and an end. Each is this route's own local minimum, with the reactants or the products side by side, and their lowest form can lie well under it. A site alone was relaxed once from the clean stack's structure, with no search for lower forms. Against 10 measured activation energies of H₂'s reaction with dangling bonds and of the H's loss, with zero-point terms, HSE06 was 0.35 eV off on average (16% of their size). That missed our marks, but beat predicting no change between like cases. The others' mean misses were: HISS 0.36 eV (17%), r²SCAN 0.39 eV (18%). At the Si and Ge of a channel, its barriers counted from H₂ in the gas were on average 0.33 eV too low (21%), and its energies to free an H atom 0.48 eV too high (18%). Some of the measured barriers count from H₂ dissolved in the oxide, which could move that first error by 0.1 eV (6%) either way. Those are all in Si, SiGe, SiC or SiO₂, and no other material's, passivant's or step's energy was checked."}], "members": [{"member": "H that leaves", "note": "The step is H in the O vacancy → the vacancy + H on a nearby anion, in a cell of charge +1. In r²SCAN another route's end, with the products placed otherwise, lies 0.51 eV under this one's, so the barrier from there is that much higher.", "HSE06": 1.01, "HISS": 1.14, "r²SCAN": 0.88}, {"member": "H₂", "note": "The step is the O vacancy + H₂ → 2 H on its cations. In HSE06 and r²SCAN the start's H₂ is stretched, so it is bound to the site and not free. In HSE06 the path passes a well of at least 0.22 eV, so it is more than one step, and only one of its tops was climbed. The two paths differ in whether In46–O225 changes, so some of the functionals' spread may come from that.", "HSE06": 1.26, "HISS": 1.47, "r²SCAN": 1.12, "r²SCAN+rVV10": 1.11, "RPBE": 0.97}, {"member": "a proton that strips its H", "note": "The step is H in the O vacancy + H on a nearby anion → the vacancy + H₂, in a cell of charge +2. In HSE06 and r²SCAN the end's H₂ is stretched, so it is bound to the site and not free. In HSE06 and r²SCAN the end lies under 0.03 eV below the top, and so is hardly a minimum.", "HSE06": 0.01, "HISS": 0.03, "r²SCAN": 0.01}], "agreement": {"margin": 0.05, "all methods": {"on_each_member's_sign": {"agree": 2, "disagree": 0, "too_close_to_tell": 1}, "on_each_pair's_order": {"agree": 3, "disagree": 0}}, "HISS against HSE06": {"on_each_member's_sign": {"agree": 2, "disagree": 0, "too_close_to_tell": 1}, "on_each_pair's_order": {"agree": 3, "disagree": 0}, "mean_difference": 0.12, "mean_absolute_difference_as_percent_of_the_mean_size": 15.8, "mean_absolute_difference_in_changes_between_members_as_percent_of_their_mean_size": 15.2}, "r²SCAN against HSE06": {"on_each_member's_sign": {"agree": 2, "disagree": 0, "too_close_to_tell": 1}, "on_each_pair's_order": {"agree": 3, "disagree": 0}, "mean_difference": -0.09, "mean_absolute_difference_as_percent_of_the_mean_size": 11.8, "mean_absolute_difference_in_changes_between_members_as_percent_of_their_mean_size": 11.2}}}, {"quantity": "the reaction energy, in eV", "methods_and_checks": ["Plane-wave PAW DFT, with waves that fade out about a cutoff of 510 eV and end at 561, the one k-point (¼, ¼, ¼) and 0.01 eV of Gaussian smearing. A learned potential proposed each route, and r²SCAN and HSE06 each relaxed its ends and its elastic band, unless a member's note says otherwise. The other hybrids are single points on HSE06's path, and the other functionals on r²SCAN's. Each member has its own lowest route, so the partner atoms can differ, as well as what the series changes. A route has a start and an end. Each is this route's own local minimum, with the reactants or the products side by side, and their lowest form can lie well under it. Against 10 measured activation energies of H₂'s reaction with dangling bonds and of the H's loss, with zero-point terms, HSE06 was 0.35 eV off on average (16% of their size). That missed our marks, but beat predicting no change between like cases. The others' mean misses were: HISS 0.36 eV (17%), r²SCAN 0.39 eV (18%). At the Si and Ge of a channel, its barriers counted from H₂ in the gas were on average 0.33 eV too low (21%), and its energies to free an H atom 0.48 eV too high (18%). Some of the measured barriers count from H₂ dissolved in the oxide, which could move that first error by 0.1 eV (6%) either way. Those are all in Si, SiGe, SiC or SiO₂, and no other material's, passivant's or step's energy was checked."], "members": [{"member": "H that leaves", "note": "The step is H in the O vacancy → the vacancy + H on a nearby anion, in a cell of charge +1. In r²SCAN another route's end, with the products placed otherwise, lies 0.51 eV under this one's, so the barrier from there is that much higher.", "HSE06": 0.54, "HISS": 0.6, "r²SCAN": 0.67}, {"member": "a proton that strips its H", "note": "The step is H in the O vacancy + H on a nearby anion → the vacancy + H₂, in a cell of charge +2. In HSE06 and r²SCAN the end's H₂ is stretched, so it is bound to the site and not free. In HSE06 and r²SCAN the end lies under 0.03 eV below the top, and so is hardly a minimum.", "HSE06": 1.02, "HISS": 1.11, "r²SCAN": 0.87}], "agreement": {"margin": 0.05, "all methods": {"on_each_member's_sign": {"agree": 2, "disagree": 0}, "on_each_pair's_order": {"agree": 1, "disagree": 0}}, "HISS against HSE06": {"on_each_member's_sign": {"agree": 2, "disagree": 0}, "on_each_pair's_order": {"agree": 1, "disagree": 0}, "mean_difference": 0.075, "mean_absolute_difference_as_percent_of_the_mean_size": 9.6, "mean_absolute_difference_in_changes_between_members_as_percent_of_their_mean_size": 6.3}, "r²SCAN against HSE06": {"on_each_member's_sign": {"agree": 2, "disagree": 0}, "on_each_pair's_order": {"agree": 1, "disagree": 0}, "mean_difference": -0.01, "mean_absolute_difference_as_percent_of_the_mean_size": 17.9, "mean_absolute_difference_in_changes_between_members_as_percent_of_their_mean_size": 58.3}}}]}